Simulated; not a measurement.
{"formula": "KYP4O12", "space_group": "C2/c", "property": "spin–orbit splittings at the band edges", "method": {"name": "r²SCAN with spin–orbit coupling", "program": "dft", "known_error": "In our tests on 11 semiconductors with no atom heavier than tellurium, r²SCAN's split-off energies were typically 5% under the measured ones (in Carrier and Wei, arXiv:cond-mat/0403409), while its gaps are usually too narrow, and its spin splittings have had only one test against measurement (Sakano et al., arXiv:1205.3005)."}, "notes": ["The bands, and so the gap, were made self-consistent with spin–orbit coupling, with no atom moved.", "The crystal has an inversion, which with time reversal keeps every level twofold, so no band's spins are split.", "The remaining notes are on the crystal's structure and ground state.", "The gap in r²SCAN is typically 20 to 30% too narrow, by our tests."], "values": {"r²SCAN_gap_without_the_coupling_eV": 6.31, "r²SCAN_gap_with_the_coupling_eV": 6.31, "valence_top_at": "Γ", "conduction_bottom_at": "Γ", "valence_spin_splitting_meV": 0, "valence_spin_splitting_coefficient_α_eV_Å": 0, "conduction_spin_splitting_meV": 0, "conduction_spin_splitting_coefficient_α_eV_Å": 0}, "structure": {"cell": {"a": 7.815, "b": 12.323, "c": 10.442, "beta": 111.01}, "sites": [["K", "4e", 0, 0.1838, 0.25], ["Y", "4e", 0, 0.8807, 0.25], ["P", "8f", 0.0426, 0.3283, 0.9977], ["P", "8f", 0.2192, 0.4767, 0.4397], ["O", "8f", 0.057, 0.242, 0.6008], ["O", "8f", 0.0681, 0.4288, 0.9109], ["O", "8f", 0.098, 0.3708, 0.4322], ["O", "8f", 0.1459, 0.011, 0.4177], ["O", "8f", 0.2129, 0.2998, 0.1144], ["O", "8f", 0.2196, 0.0282, 0.6786]], "relaxed_in": "r²SCAN", "starting_structure": "a measured one from the Crystallography Open Database"}, "ground_state": {"method": "r²SCAN", "program": "dft", "energy_above_hull_meV_per_atom": 0, "magnetic_order": "none"}, "notes_on_the_results": {"notes": ["Without the coupling, neither edge is a threefold level that lies clear of the other bands, so no split-off energy is given."]}, "run_times": {"this_property": ["r²SCAN+SOC single point with band energies (36 atoms, 24 k-points, with a search for the band edges over many further k-points): 36 s on 16 vCPUs (AMD EPYC)."]}}